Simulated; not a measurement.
{"formula": "Mn3Co", "space_group": "P4/mmm", "property": "magnetocrystalline anisotropy and orbital moments", "method": {"name": "r²SCAN with spin–orbit coupling, in the projected form, by second variation, summed by tetrahedra", "program": "dft", "known_error": "On 20 ferromagnetic metals in our tests, given their measured structures and orders, it had the measured easy direction for 16 and the anisotropy constant within a factor of two for 10, but another order can reverse its sign. r²SCAN has no unique form for spins that can tilt. On 60 random magnets with small cells, in the DFT code but with smearing, older PAW data and coarser k-meshes, the spin–orbit part in its multicollinear form, which we trust less, differed from the projected form's by a median of 21%, and had the other sign for 6. In the projected form, second variation came within 10% of self-consistent runs for 56 of the 58 of those that had both."}, "notes": ["These values belong to the calculated collinear order, which may well not be the real one, and another order would have others.", "The anisotropy is for 0 K, and includes the dipolar energy. We haven't tested the orbital moments against measurements.", "The remaining notes are on the crystal's structure and ground state.", "r²SCAN puts the magnetic metals Cr, Fe and Co too low in energy beside many of their compounds, so one that has been made can seem unstable, most of all where that element is among its competing phases.", "r²SCAN can give a metal moments that are too large, or that the real one lacks, and can choose the wrong order.", "r²SCAN's large moments on Mn made several metals' volumes over 5% too large in our tests."], "caution": "Some of these results are doubtful; see the notes after them.", "values": {"anisotropy_constant_MJ_per_m3": -0.67, "anisotropy_energy_meV_per_magnetic_atom": -0.054, "easy_plane_at_right_angles_to": "c", "direction_is_clear_of_the_k_point_error": true, "field_that_turns_it_out_of_the_plane_T": 1.5, "spin_magnetisation_T": 1.11, "orbital_moments_μB": {"spins along c": {"Mn1": 0.009, "Mn2": 0.01, "Co": 0.053}, "spins along a": {"Mn1": 0.006, "Mn2": 0.009, "Co": 0.054}}}, "structure": {"cell": {"a": 3.004, "c": 5.797}, "sites": [["Mn", "1a", 0, 0, 0], ["Mn", "2h", 0.5, 0.5, 0.2652], ["Co", "1b", 0, 0, 0.5]], "relaxed_in": "r²SCAN", "starting_structure": "a guess, made by putting other elements into another crystal's structure, and relaxing or resizing it with learned potentials"}, "ground_state": {"method": "r²SCAN", "program": "dft", "energy_above_hull_meV_per_atom": 5, "magnetic_order": "ferrimagnetic"}, "notes_on_the_results": {"notes": ["In the calculated order, spins are parallel out to 2.52 Å, and opposed in all of the Mn1–Mn2 pairs at 2.62 Å and in none of the Mn2–Mn2 pairs at 2.72 Å. An element's sites are numbered as they come in the structure. The real crystal's pattern can be another.", "Spin–orbit coupling is added to the collinear state by second variation. In r²SCAN the spin moments within atomic spheres are Mn1 −3.63, Mn2 3.49, Co 1.73 μB. The magnetic atoms are taken to be those of Mn1, Mn2 and Co.", "The spins lie in the plane at right angles to c. Along c they cost 0.054 meV per magnetic atom more, so K = −0.67 MJ/m³, to within about 0.03 from the k-points and how they are summed.", "In meV per magnetic atom, the energy along a less that along c is made of +0.000 from spin–orbit coupling in second variation with smearing, +0.001 from removing the smearing and −0.055 from the dipolar fields between the atoms (without a sample's shape). Half the change in each element's spin–orbit energy is Mn +0.021, Co −0.021. That splits what two elements cause together equally between them, and would add up to the first part if second order were exact. The shares leave out what removing the smearing adds, so they are at best a rough guide to which element causes the anisotropy.", "Orbital moments are means over a site's atoms, projected on orthogonalised (Löwdin) atomic orbitals, in second variation, and positive where parallel to the atom's spin.", "As a magnet it has no easy axis, and so no magnetic hardness.", "The elements' parts nearly cancel, so second variation may be far off a self-consistent result.", "The dipolar part is summed over the spin density of the run without spin–orbit coupling. It leaves out each atom's field on itself, taking an atom to be all the points that lie nearest to it. With touching spheres as the atoms, it would be −0.053 meV per magnetic atom, in place of −0.055.", "In its projected form, r²SCAN sees the spin density only along the direction that is being tested, so a tilt of the spins away from that direction has no exchange field.", "By the DFT code's own check, second variation's spin–orbit part may be off even in sign, through terms of higher order in the coupling or too coarse a k-mesh.", "The finest k-mesh has 6,912 points. The directions' energies are summed on it by tetrahedra, which have no smearing but converge more slowly with the k-mesh. The density, the spin and orbital moments and the elements' shares have a Gaussian smearing of 0.1 eV. The PAW data and the cutoff, of 561 eV, are the defaults of the DFT code.", "The remaining notes are on the crystal's structure and ground state.", "The crystal's relaxation moved far from the starting structure.", "The crystal's relaxation began in space group Pmmm with 4 atoms in the primitive cell, and ended within 0.03 Å of the higher symmetry of space group P4/mmm."]}, "run_times": {"this_property": ["r²SCAN single point (4 atoms, 864 k-points, spin-polarised): 20 s on 4 vCPUs (Intel Xeon).", "NumPy and SciPy, dipolar sum over the spin density: 2 s on 4 vCPUs (Intel Xeon).", "r²SCAN single point with force-theorem magnetic anisotropy, continued from the converged state (4 atoms, 864 k-points, 6,912-point k-mesh for the non-self-consistent bands, spin-polarised): 4.4 min on 4 vCPUs (Intel Xeon).", "Together these used 19 vCPU-minutes."]}}